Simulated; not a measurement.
{"formula": "SiC", "space_group": "P6_3mc", "property": "orbital make-up of the electronic states", "method": {"name": "r²SCAN, with Löwdin's projections of the states", "program": "our DFT code", "known_error": "In our tests on 61 crystals, our DFT code and VASP agreed within 0.05 eV on a centre and 1 point on a share nine times in ten, but another choice of orbitals often changes a share by 10 to 60% of itself, and typically moves a centre by 0.1 eV, or by 0.3 for an early metal's d and 0.7 for a metal's p."}, "notes": ["Our DFT code projects the states on free atoms' orbitals, made orthogonal by Löwdin's method, and our own script averages over energy, so counts and shares are approximate.", "A shell's centre is the mean energy of the middle 80% of its filled states, over all its element's atoms, and its marks are the means around their 10% and 90% points. Its count includes its share of the bonds, so a formally empty shell has one too.", "Energies are from the valence-band top, and states are counted down to −17 eV. A shell may have gaps between its marks, so its centre is a mean and needn't be a level. Weight in a distant band can pull a mark far out, and the centre too.", "The shares of the highest filled and the lowest empty state are means over any states that are degenerate with them. Those within 0.3 eV can differ, since a flatter band nearby can outweigh that state.", "The rest of the states lies in shells that aren't named, such as most elements' outer s, or in no orbital, as between the atoms.", "The remaining notes are on the crystal's structure and ground state.", "The gap in r²SCAN is typically 20 to 30% too narrow, by our tests."], "caution": "The crystal's structure or ground state is in some doubt; see the notes after the results.", "values": {"filled_shells": {"Si 3p": {"electrons_per_atom": 2.0, "centre_eV": null, "lower_mark_eV": null, "upper_mark_eV": -1.8}, "C 2p": {"electrons_per_atom": 3.9, "centre_eV": -3.76, "lower_mark_eV": -7.8, "upper_mark_eV": -1.2}}, "shares_within_0.3_eV_of_the_valence_band_top_percent": {"C 2p": 90, "Si 3p": 6, "the rest": 4}, "shares_within_0.3_eV_of_the_conduction_band_bottom_percent": {"Si 3p": 54, "C 2p": 21, "the rest": 25}, "shares_of_the_highest_filled_state_percent": {"C 2p": 93, "Si 3p": 3, "the rest": 4}, "shares_of_the_lowest_empty_state_percent": {"Si 3p": 56, "C 2p": 20, "the rest": 24}}, "structure": {"cell": {"a": 3.075, "c": 5.048}, "sites": [["Si", "2b", "1/3", "2/3", 0], ["C", "2b", "1/3", "2/3", 0.3758]], "relaxed_in": "r²SCAN", "starting_structure": "a measured one from the Crystallography Open Database"}, "ground_state": {"method": "r²SCAN", "program": "our DFT code", "energy_above_hull_meV_per_atom": 0, "magnetic_order": "none"}, "notes_on_the_results": {"notes": ["Part of Si 3p lies far down, among the s bands, which pull its lower mark down to −13.3 eV, and can pull its centre too, which comes out at −6.30 eV, so neither is given as a value.", "The remaining notes are on the crystal's structure and ground state.", "Another structure of this formula is level with the crystal within the error of its estimate. The estimate rests on a stored DFT result in VASP's r²SCAN, shifted by a fit to the scale of our DFT code's r²SCAN. Only the shift depends on a structure that a learned potential relaxed."]}, "run_times": {"this_property": ["Our DFT code, r²SCAN single point with density of states (4 atoms, 500 k-points, 4,851-point k-mesh for the density of states): 5 s on 4 vCPUs (AMD EPYC)."]}}